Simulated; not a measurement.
{"formula": "FePd6Ag", "space_group": "P4/mmm", "property": "electric field gradients and quadrupole couplings", "method": {"name": "r²SCAN", "program": "our DFT code", "known_error": "In our tests on 74 crystals, none a known magnet or with a U, 83 quadrupole couplings lay typically 10% from the measured ones, but small ones can be far off, and in four salts with nearly degenerate d orbitals Fe's Mössbauer splittings were mostly 1.6 to 3 times too large."}, "notes": ["The gradients are for atoms at rest. Vzz is the tensor's principal value of largest size. A coupling is the size of eQVzz/h, for the isotope's tabulated quadrupole moment Q (Stone, IAEA, INDC(NDS)-0833, 2021). A site's number counts its element's sites in the structure's order.", "The gradients are those of the magnetic state, whose order, uneven filling of the orbitals or slight distortion can give a site a gradient or an asymmetry that the structure's symmetry forbids. Where it makes a site's atoms differ, the largest is given. An NQR line leaves out the hyperfine field of that order, which would split it.", "The remaining notes are on the crystal's structure and ground state.", "r²SCAN puts the magnetic metals Cr, Fe and Co too low in energy beside many of their compounds, so one that has been made can seem unstable, most of all where that element is among its competing phases.", "r²SCAN can give a metal moments that are too large, or that the real one lacks, and can choose the wrong order."], "caution": "Some of these results are doubtful; see the notes after them.", "values": {"sites": {"Fe": {"Vzz_1e21_V_per_m2": -0.86, "asymmetry": 0.0}, "Pd1": {"Vzz_1e21_V_per_m2": -2.43, "asymmetry": 0.0, "Vzz_axis": "along c", "isotope": "105Pd", "quadrupole_coupling_size_MHz": 38.8, "highest_NQR_line_MHz": 11.7}, "Pd2": {"Vzz_1e21_V_per_m2": 1.2, "asymmetry": 0.0, "Vzz_axis": "along c", "isotope": "105Pd", "quadrupole_coupling_size_MHz": 19.1, "highest_NQR_line_MHz": 5.73}, "Pd3": {"Vzz_1e21_V_per_m2": -1.27, "asymmetry": 0.39, "Vzz_axis": "at right angles to c", "isotope": "105Pd", "quadrupole_coupling_size_MHz": 20.3, "highest_NQR_line_MHz": 5.93}, "Ag": {"Vzz_1e21_V_per_m2": 1.19, "asymmetry": 0.0}}}, "structure": {"cell": {"a": 3.917, "c": 7.78}, "sites": [["Fe", "1a", 0, 0, 0], ["Pd", "1c", 0.5, 0.5, 0], ["Pd", "1d", 0.5, 0.5, 0.5], ["Pd", "4i", 0, 0.5, 0.2383], ["Ag", "1b", 0, 0, 0.5]], "relaxed_in": "r²SCAN", "starting_structure": "a calculated one from the Alexandria database"}, "ground_state": {"method": "r²SCAN", "program": "our DFT code", "energy_above_hull_meV_per_atom": 21, "magnetic_order": "ferromagnetic"}, "notes_on_the_results": {"notes": ["By Löwdin's projections, Pd1's d orbitals hold 9.32 electrons, and dxy + dx²−y² − (dxz + dyz)/2 − dz² is +0.02, with z along the axis of Vzz; Pd2's d orbitals hold 9.40 electrons, and dxy + dx²−y² − (dxz + dyz)/2 − dz² is +0.05, with z along the axis of Vzz; Pd3's d orbitals hold 9.35 electrons, and dxy + dx²−y² − (dxz + dyz)/2 − dz² is +0.03, with z along the axis of Vzz. These counts move charge from anions to cations, so they compare only between sites with like neighbours, and to about 0.03 electron. A positive imbalance makes Vzz more positive, but uneven p orbitals, which aren't counted, often outweigh it.", "The gradient at Pd1, Pd2 and Pd3 is what is left of large parts that cancel. In our repeats of gradients over 0.3 × 10²¹ V/m² that passed our other checks, our DFT code's and VASP's sizes differed by over a quarter at 3 of 36 sites of Pd and 12 of 55 of Pt.", "At Fe and Ag, a coarser mesh of k-points may change the gradient by up to a quarter, or by 0.04 × 10²¹ V/m² where it is small."]}, "run_times": {"this_property": ["Our DFT code, r²SCAN single point with electric field gradients, 2 runs (8 atoms, spin-polarised): 40 s (1,536 k-points) and 62 s (3,150 k-points) on 16 vCPUs (AMD EPYC).", "Our DFT code, r²SCAN single point (8 atoms, 784 k-points, spin-polarised): 1.7 min on 4 vCPUs (AMD EPYC).", "Together these used 34 vCPU-minutes."]}}